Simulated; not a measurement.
{"material": "amorphous Sc₀.₉Si₀.₁O₁.₅₅ on Si₃Ge", "family": "amorphous insulators on silicon, germanium and other cubic channels", "design": {"channel": "Si3Ge", "host": "Sc", "guest": "Si", "share": 0.1, "nitrogen": 0}, "what": "one periodic stack of amorphous Sc₀.₉Si₀.₁O₁.₅₅ and Si₃Ge(001), with two interfaces", "formula": "Sc44Ge24O92Si69", "method": "A stack is periodic, with two abrupt interfaces on Si₃Ge(001), and has no native oxide, interlayer, hydrogen or fixed charge. The insulator has just enough extra anions to take the electrons of the faces' cut bonds. The channel is an unstrained, ordered cell of eight atoms, and not a random alloy. The insulator was melted and quenched between the faces by the learned potential PET-MAD, with every mass set to 25 u, under restraints that keep the channel whole, its back bonds free of anions, the anions apart and the film unpolarised. Then r²SCAN relaxed it for up to about eight steps at one k-point, with the channel's inner planes held, and lined up the two sides by the potentials at their atoms. The insulator's edges are medians over 6 cells of the glass alone, which PET-MAD quenched and r²SCAN relaxed. They are from PBE0 with 1/ε∞ of exact exchange, in one snapshot of PET-MAD's zero-point and 300 K vibrations. The channel's edges are HSE06's at r²SCAN's lattice, with the valence edge raised as spin–orbit coupling raises r²SCAN's. The code is our DFT code, but for the channel's lattice and spin–orbit shift and the glass's ε∞, which are VASP's.", "check_against_measurements": {"summary": "This method failed its check, against internal photoemission from one group on 12 channels and photoemission from seven groups on silicon. Between channels, a change in the insulator's conduction edge over the channel's valence edge was 0.68 eV off (root mean square), where 0.5 was allowed and predicting no change gives 0.70. A change of insulator was 0.69 eV off for electrons, against 0.64, and 0.87 for holes, against 0.92. Without silica, both were about twice as far off as predicting no change. Against internal photoemission, the conduction edges of insulators other than silica lay 0.5 eV too low on silicon, on average, and 0.5 eV too high on germanium. Barriers for holes were 0.7 eV too high on average, and Al₂O₃'s and HfO₂'s on silicon 0.9 to 2.3 eV too high. Nine of the alloy channels weren't compared, SiGe among them. The channel's gap, which the barrier for electrons subtracts, is unchecked, as are the density, the permittivity and the bonds.", "properties": {}}, "caveats": ["The potential feels no long-range field, and it sets where the ions near the interface end up, and so the interface's dipole. Melting eight pairs again in r²SCAN moved their mean barriers by up to 0.7 eV, and the standard errors leave that out.", "A stack has a gap if r²SCAN gives it over 0.3 eV at its one k-point. The others are averaged in, and the mean is unsound if they are the majority.", "By our own rule, a cell is partly crystallised if its cations' strongest Bragg peak is over half a perfect crystal's. Glassy ones have 0.15 to 0.4 of it, and some lie between.", "The hybrid's gaps of these glasses can miss those of real films by about 2 eV either way. Silica's is 9.9 eV against a measured 8.9 (Afanas'ev and Stesmans, 2000)."], "against_photoemission": "This very pair wasn't compared. In the check's Sc₂O₃ on Si, the insulator's conduction edge over the channel's valence edge is 0.33 eV below one group's measured value, and the barrier for holes is 0.51 eV above what follows from that group's gap of the insulator. This design may miss by another amount.", "this_stack": {"electron_barrier_ev": 2.258, "hole_barrier_ev": 2.992, "r2scan_gap_at_one_k_point_ev": 1.091}, "mean_of_all_stacks": {"electron_barrier_ev": 2.053, "hole_barrier_ev": 3.197, "percent_with_a_gap": 100.0}, "partly_crystallised": false, "strongest_bragg_peak_of_the_cations": 0.19, "mean_atom_of_the_channel_faces": {"bonds_to_insulator_anions": 2.062, "bonds_to_insulator_cations": 0.125, "bonds_along_the_face": 0.0, "share_with_under_four_bonds": 0.0}, "largest_force_left_ev_angstrom": 0.194, "quench_ps": 13.8, "structure_from_learned_potential": {"lattice_angstrom": [[10.99, 0.0, 0.0], [0.0, 10.99, 0.0], [0.0, 0.0, 31.604]], "sites_fractional": [["Si", 0.0034, 0.0168, 0.4448], ["Si", 0.3089, 0.2916, 0.4395], ["Si", 0.0182, 0.5334, 0.4373], ["Si", 0.2261, 0.739, 0.4402], ["Si", 0.5207, 0.0349, 0.4375], ["Si", 0.7268, 0.2391, 0.4324], ["Si", 0.5082, 0.5088, 0.4264], ["Si", 0.7046, 0.7168, 0.4418], ["Ge", 0.1327, 0.3787, 0.399], ["Si", 0.3828, 0.1374, 0.3924], ["Ge", 0.1198, 0.884, 0.397], ["Si", 0.3679, 0.6353, 0.3928], ["Ge", 0.6295, 0.3774, 0.386], ["Si", 0.8768, 0.1262, 0.3954], ["Ge", 0.6176, 0.8738, 0.3969], ["Si", 0.8704, 0.6364, 0.3959], ["Si", 0.0027, 0.2513, 0.3516], ["Ge", 0.2519, 0.0038, 0.3505], ["Si", 0.9982, 0.7563, 0.3504], ["Ge", 0.2501, 0.5017, 0.3487], ["Si", 0.5008, 0.2518, 0.3455], ["Ge", 0.7522, 0.998, 0.3503], ["Si", 0.4971, 0.7533, 0.349], ["Ge", 0.7603, 0.5076, 0.3471], ["Si", 0.1236, 0.1264, 0.3043], ["Si", 0.3764, 0.3736, 0.3043], ["Si", 0.1236, 0.6264, 0.3043], ["Si", 0.3764, 0.8736, 0.3043], ["Si", 0.6236, 0.1264, 0.3043], ["Si", 0.8764, 0.3736, 0.3043], ["Si", 0.6236, 0.6264, 0.3043], ["Si", 0.8764, 0.8736, 0.3043], ["Si", 0.9986, 0.0014, 0.2618], ["Si", 0.2514, 0.2486, 0.2618], ["Si", 0.9986, 0.5014, 0.2618], ["Si", 0.2514, 0.7486, 0.2618], ["Si", 0.4986, 0.0014, 0.2618], ["Si", 0.7514, 0.2486, 0.2618], ["Si", 0.4986, 0.5014, 0.2618], ["Si", 0.7514, 0.7486, 0.2618], ["Ge", 0.1236, 0.3736, 0.2183], ["Si", 0.3764, 0.1264, 0.2183], ["Ge", 0.1236, 0.8736, 0.2183], ["Si", 0.3764, 0.6264, 0.2183], ["Ge", 0.6236, 0.3736, 0.2183], ["Si", 0.8764, 0.1264, 0.2183], ["Ge", 0.6236, 0.8736, 0.2183], ["Si", 0.8764, 0.6264, 0.2183], ["Si", 0.9986, 0.2486, 0.1739], ["Ge", 0.2514, 0.0014, 0.1739], ["Si", 0.9986, 0.7486, 0.1739], ["Ge", 0.2514, 0.5014, 0.1739], ["Si", 0.4986, 0.2486, 0.1739], ["Ge", 0.7514, 0.0014, 0.1739], ["Si", 0.4986, 0.7486, 0.1739], ["Ge", 0.7514, 0.5014, 0.1739], ["Si", 0.1236, 0.1264, 0.1304], ["Si", 0.3764, 0.3736, 0.1304], ["Si", 0.1236, 0.6264, 0.1304], ["Si", 0.3764, 0.8736, 0.1304], ["Si", 0.6236, 0.1264, 0.1304], ["Si", 0.8764, 0.3736, 0.1304], ["Si", 0.6236, 0.6264, 0.1304], ["Si", 0.8764, 0.8736, 0.1304], ["Si", 0.9974, 0.0008, 0.0836], ["Si", 0.246, 0.2513, 0.0879], ["Si", 0.0087, 0.491, 0.0874], ["Si", 0.2488, 0.7531, 0.0866], ["Si", 0.5054, 0.9924, 0.0912], ["Si", 0.7586, 0.2443, 0.0867], ["Si", 0.4991, 0.5043, 0.086], ["Si", 0.7589, 0.7414, 0.0873], ["Ge", 0.1214, 0.3624, 0.0375], ["Si", 0.3755, 0.1168, 0.0534], ["Ge", 0.1205, 0.8667, 0.0377], ["Si", 0.3778, 0.6373, 0.0428], ["Ge", 0.6332, 0.3763, 0.0448], ["Si", 0.8875, 0.1365, 0.0376], ["Ge", 0.6263, 0.8647, 0.0468], ["Si", 0.8954, 0.6215, 0.0447], ["Si", 0.0017, 0.2706, 0.9758], ["Ge", 0.2817, 0.9886, 0.9998], ["Si", 0.0127, 0.7232, 0.9926], ["Ge", 0.2397, 0.5239, 0.9983], ["Si", 0.5042, 0.2325, 0.0134], ["Ge", 0.7193, 0.0181, 0.0019], ["Si", 0.493, 0.7678, 0.9981], ["Ge", 0.7883, 0.4812, 0.9995], ["Sc", 0.5671, 0.3562, 0.6083], ["Sc", 0.9446, 0.6015, 0.7441], ["O", 0.672, 0.4767, 0.7936], ["O", 0.4979, 0.7939, 0.549], ["Sc", 0.4208, 0.65, 0.6654], ["Sc", 0.4714, 0.3176, 0.517], ["O", 0.3914, 0.8532, 0.842], ["O", 0.2548, 0.6801, 0.6919], ["O", 0.7794, 0.5941, 0.7146], ["Sc", 0.0558, 0.0944, 0.6361], ["O", 0.6837, 0.9578, 0.9493], ["O", 0.7701, 0.3154, 0.4725], ["O", 0.957, 0.2262, 0.7778], ["O", 0.8762, 0.9441, 0.7683], ["O", 0.6734, 0.0678, 0.7153], ["O", 0.4436, 0.4916, 0.5267], ["Sc", 0.1358, 0.4815, 0.8117], ["Sc", 0.1237, 0.2287, 0.5209], ["Si", 0.1921, 0.7129, 0.7373], ["O", 0.1515, 0.174, 0.5812], ["O", 0.396, 0.3032, 0.5735], ["O", 0.44, 0.01, 0.7362], ["O", 0.5063, 0.1644, 0.8984], ["Sc", 0.8085, 0.8579, 0.9145], ["Sc", 0.8133, 0.35, 0.7978], ["O", 0.4626, 0.9957, 0.4817], ["Sc", 0.7713, 0.1481, 0.6615], ["Sc", 0.8757, 0.5801, 0.846], ["O", 0.5591, 0.6831, 0.7039], ["O", 0.8038, 0.9686, 0.5422], ["O", 0.4738, 0.5806, 0.7835], ["O", 0.7085, 0.1863, 0.7967], ["O", 0.1148, 0.6234, 0.9749], ["Sc", 0.6369, 0.1157, 0.8529], ["Sc", 0.3015, 0.4828, 0.5751], ["O", 0.5366, 0.5935, 0.8585], ["O", 0.7802, 0.8562, 0.6787], ["O", 0.9239, 0.7896, 0.9601], ["O", 0.8851, 0.0955, 0.6109], ["O", 0.7734, 0.7048, 0.8815], ["O", 0.8307, 0.6868, 0.7935], ["Sc", 0.8332, 0.4102, 0.5197], ["Sc", 0.1826, 0.1665, 0.9073], ["Si", 0.4653, 0.3594, 0.6898], ["Sc", 0.4961, 0.0338, 0.9383], ["O", 0.6302, 0.8261, 0.7674], ["O", 0.2344, 0.0951, 0.6589], ["O", 0.3123, 0.5017, 0.9477], ["O", 0.2769, 0.8007, 0.4823], ["Sc", 0.5494, 0.9082, 0.5987], ["O", 0.9302, 0.9139, 0.4724], ["O", 0.9424, 0.0878, 0.6987], ["Sc", 0.1849, 0.4731, 0.6891], ["Sc", 0.8235, 0.6361, 0.5767], ["O", 0.2749, 0.7839, 0.7717], ["O", 0.182, 0.3029, 0.714], ["Sc", 0.7859, 0.4333, 0.6768], ["Si", 0.852, 0.8589, 0.5116], ["O", 0.2951, 0.2448, 0.4885], ["O", 0.7898, 0.1796, 0.8962], ["O", 0.426, 0.3932, 0.4498], ["Sc", 0.359, 0.2417, 0.8368], ["O", 0.479, 0.5547, 0.6091], ["O", 0.9987, 0.2725, 0.6478], ["O", 0.1249, 0.6314, 0.4572], ["O", 0.0365, 0.5292, 0.8679], ["O", 0.7803, 0.5371, 0.9472], ["Sc", 0.3277, 0.1551, 0.6067], ["Sc", 0.3759, 0.8977, 0.5228], ["O", 0.282, 0.314, 0.8917], ["O", 0.1882, 0.449, 0.6266], ["O", 0.5981, 0.4155, 0.6797], ["O", 0.8681, 0.3413, 0.9744], ["Sc", 0.5448, 0.6184, 0.5508], ["O", 0.3981, 0.0086, 0.5772], ["O", 0.5029, 0.8344, 0.6525], ["Sc", 0.7738, 0.1623, 0.5662], ["O", 0.2928, 0.0644, 0.9492], ["O", 0.7826, 0.5626, 0.6324], ["O", 0.7335, 0.2915, 0.6261], ["O", 0.4142, 0.8892, 0.9813], ["O", 0.9557, 0.5142, 0.5686], ["O", 0.2084, 0.0701, 0.7654], ["O", 0.6958, 0.9521, 0.8567], ["Sc", 0.8362, 0.918, 0.6094], ["O", 0.9268, 0.9714, 0.8918], ["O", 0.096, 0.3353, 0.9421], ["Si", 0.5417, 0.4946, 0.8191], ["Sc", 0.7013, 0.7011, 0.6611], ["Sc", 0.7665, 0.8542, 0.8073], ["Sc", 0.5537, 0.1482, 0.7566], ["Sc", 0.6478, 0.641, 0.7575], ["O", 0.4177, 0.2938, 0.979], ["O", 0.9876, 0.4689, 0.7002], ["O", 0.6007, 0.4216, 0.9198], ["O", 0.96, 0.4947, 0.4826], ["O", 0.5565, 0.7029, 0.9585], ["O", 0.0516, 0.7631, 0.7289], ["O", 0.4764, 0.1081, 0.8127], ["O", 0.6217, 0.1421, 0.4495], ["Sc", 0.0842, 0.5902, 0.5292], ["Sc", 0.3698, 0.6886, 0.8243], ["O", 0.4464, 0.2625, 0.6502], ["O", 0.712, 0.7756, 0.5997], ["O", 0.805, 0.284, 0.7155], ["O", 0.7103, 0.5402, 0.5425], ["O", 0.1533, 0.406, 0.5404], ["Sc", 0.3448, 0.9663, 0.7978], ["Sc", 0.2868, 0.1492, 0.7156], ["O", 0.2609, 0.5594, 0.8504], ["O", 0.9888, 0.1403, 0.9471], ["O", 0.5858, 0.1242, 0.9891], ["O", 0.2257, 0.6363, 0.5589], ["Sc", 0.1087, 0.1621, 0.8084], ["Sc", 0.1749, 0.4777, 0.9045], ["Sc", 0.0449, 0.3686, 0.5962], ["O", 0.6729, 0.0359, 0.616], ["O", 0.024, 0.1785, 0.8684], ["Sc", 0.6346, 0.6091, 0.9125], ["O", 0.8046, 0.414, 0.8583], ["O", 0.9985, 0.9123, 0.642], ["O", 0.2454, 0.0977, 0.8512], ["O", 0.6309, 0.2806, 0.5502], ["Sc", 0.4346, 0.3629, 0.9235], ["O", 0.0707, 0.1107, 0.476], ["O", 0.603, 0.605, 0.4531], ["Sc", 0.8308, 0.1093, 0.7529], ["Sc", 0.7671, 0.3609, 0.9151], ["Si", 0.9237, 0.1149, 0.8989], ["O", 0.7447, 0.776, 0.4876], ["Sc", 0.9995, 0.283, 0.7114], ["O", 0.4442, 0.2734, 0.7317], ["Sc", 0.5738, 0.9002, 0.7109], ["O", 0.9276, 0.7612, 0.5409], ["O", 0.9479, 0.4787, 0.7919], ["O", 0.9229, 0.2699, 0.5475], ["Sc", 0.9451, 0.8989, 0.7029], ["O", 0.4897, 0.3664, 0.8348], ["O", 0.1548, 0.5757, 0.756], ["O", 0.3737, 0.4747, 0.6902], ["O", 0.2053, 0.3144, 0.8091]]}, "structure_after_r2scan": {"lattice_angstrom": [[10.99, 0.0, 0.0], [0.0, 10.99, 0.0], [0.0, 0.0, 31.604]], "sites_fractional": [["Si", 0.9947, 0.0057, 0.4435], ["Si", 0.3056, 0.2864, 0.4374], ["Si", 0.0181, 0.5269, 0.4344], ["Si", 0.2256, 0.7315, 0.4388], ["Si", 0.5175, 0.0286, 0.4363], ["Si", 0.7237, 0.2329, 0.4316], ["Si", 0.5036, 0.5021, 0.4243], ["Si", 0.7009, 0.7097, 0.439], ["Ge", 0.1308, 0.3738, 0.3974], ["Si", 0.381, 0.1328, 0.3917], ["Ge", 0.117, 0.8777, 0.397], ["Si", 0.3664, 0.632, 0.3917], ["Ge", 0.6277, 0.3717, 0.3853], ["Si", 0.8743, 0.122, 0.3952], ["Ge", 0.615, 0.8695, 0.3959], ["Si", 0.8689, 0.632, 0.3952], ["Si", 0.0004, 0.2474, 0.3509], ["Ge", 0.2492, 0.001, 0.3501], ["Si", 0.9961, 0.7533, 0.3496], ["Ge", 0.2489, 0.4995, 0.3478], ["Si", 0.4981, 0.2481, 0.3448], ["Ge", 0.7499, 0.9959, 0.3497], ["Si", 0.4952, 0.7507, 0.348], ["Ge", 0.7578, 0.5049, 0.3465], ["Si", 0.1236, 0.1264, 0.3043], ["Si", 0.3764, 0.3736, 0.3043], ["Si", 0.1236, 0.6264, 0.3043], ["Si", 0.3764, 0.8736, 0.3043], ["Si", 0.6236, 0.1264, 0.3043], ["Si", 0.8764, 0.3736, 0.3043], ["Si", 0.6236, 0.6264, 0.3043], ["Si", 0.8764, 0.8736, 0.3043], ["Si", 0.9986, 0.0014, 0.2618], ["Si", 0.2514, 0.2486, 0.2618], ["Si", 0.9986, 0.5014, 0.2618], ["Si", 0.2514, 0.7486, 0.2618], ["Si", 0.4986, 0.0014, 0.2618], ["Si", 0.7514, 0.2486, 0.2618], ["Si", 0.4986, 0.5014, 0.2618], ["Si", 0.7514, 0.7486, 0.2618], ["Ge", 0.1236, 0.3736, 0.2183], ["Si", 0.3764, 0.1264, 0.2183], ["Ge", 0.1236, 0.8736, 0.2183], ["Si", 0.3764, 0.6264, 0.2183], ["Ge", 0.6236, 0.3736, 0.2183], ["Si", 0.8764, 0.1264, 0.2183], ["Ge", 0.6236, 0.8736, 0.2183], ["Si", 0.8764, 0.6264, 0.2183], ["Si", 0.9986, 0.2486, 0.1739], ["Ge", 0.2514, 0.0014, 0.1739], ["Si", 0.9986, 0.7486, 0.1739], ["Ge", 0.2514, 0.5014, 0.1739], ["Si", 0.4986, 0.2486, 0.1739], ["Ge", 0.7514, 0.0014, 0.1739], ["Si", 0.4986, 0.7486, 0.1739], ["Ge", 0.7514, 0.5014, 0.1739], ["Si", 0.1236, 0.1264, 0.1304], ["Si", 0.3764, 0.3736, 0.1304], ["Si", 0.1236, 0.6264, 0.1304], ["Si", 0.3764, 0.8736, 0.1304], ["Si", 0.6236, 0.1264, 0.1304], ["Si", 0.8764, 0.3736, 0.1304], ["Si", 0.6236, 0.6264, 0.1304], ["Si", 0.8764, 0.8736, 0.1304], ["Si", 0.9978, 0.0006, 0.0842], ["Si", 0.2455, 0.2528, 0.088], ["Si", 0.008, 0.4929, 0.0875], ["Si", 0.2489, 0.7523, 0.087], ["Si", 0.5047, 0.9932, 0.0907], ["Si", 0.7555, 0.2479, 0.0859], ["Si", 0.4966, 0.5067, 0.0862], ["Si", 0.7562, 0.7436, 0.087], ["Ge", 0.1187, 0.363, 0.0377], ["Si", 0.3773, 0.1213, 0.0526], ["Ge", 0.1159, 0.8619, 0.0386], ["Si", 0.3785, 0.6413, 0.042], ["Ge", 0.6268, 0.3817, 0.0435], ["Si", 0.886, 0.1331, 0.038], ["Ge", 0.6249, 0.8664, 0.0453], ["Si", 0.8938, 0.6242, 0.0446], ["Si", 0.9827, 0.2624, 0.9804], ["Ge", 0.271, 0.9877, 0.0041], ["Si", 0.0153, 0.7162, 0.991], ["Ge", 0.2405, 0.5217, 0.0006], ["Si", 0.5106, 0.2301, 0.0106], ["Ge", 0.7273, 0.0153, 0.0023], ["Si", 0.488, 0.7759, 0.9964], ["Ge", 0.7831, 0.4865, 0.0009], ["Sc", 0.5556, 0.3232, 0.6079], ["Sc", 0.9299, 0.5609, 0.7461], ["O", 0.6607, 0.4339, 0.7981], ["O", 0.4919, 0.7723, 0.5494], ["Sc", 0.4064, 0.6215, 0.6675], ["Sc", 0.4659, 0.3007, 0.5162], ["O", 0.3821, 0.8272, 0.8382], ["O", 0.2347, 0.6416, 0.6921], ["O", 0.7651, 0.5439, 0.716], ["Sc", 0.0372, 0.0576, 0.637], ["O", 0.721, 0.9541, 0.9511], ["O", 0.7639, 0.3081, 0.4725], ["O", 0.945, 0.1964, 0.7774], ["O", 0.8555, 0.9109, 0.7682], ["O", 0.664, 0.0327, 0.7164], ["O", 0.4479, 0.4722, 0.5296], ["Sc", 0.1306, 0.4541, 0.8154], ["Sc", 0.1252, 0.208, 0.5195], ["Si", 0.1739, 0.6781, 0.7375], ["O", 0.1405, 0.1515, 0.5798], ["O", 0.3875, 0.2768, 0.5724], ["O", 0.4305, 0.9776, 0.7352], ["O", 0.4797, 0.1435, 0.893], ["Sc", 0.8176, 0.8541, 0.9121], ["Sc", 0.8101, 0.3158, 0.8102], ["O", 0.4614, 0.9868, 0.4808], ["Sc", 0.7587, 0.1089, 0.6609], ["Sc", 0.8704, 0.5646, 0.8479], ["O", 0.5483, 0.6422, 0.7049], ["O", 0.7688, 0.9725, 0.5369], ["O", 0.4638, 0.54, 0.7852], ["O", 0.6961, 0.1587, 0.7974], ["O", 0.1164, 0.6138, 0.9738], ["Sc", 0.6189, 0.086, 0.8529], ["Sc", 0.303, 0.4585, 0.5779], ["O", 0.5342, 0.5776, 0.8581], ["O", 0.7518, 0.8044, 0.6888], ["O", 0.9386, 0.7789, 0.9545], ["O", 0.873, 0.0668, 0.6073], ["O", 0.7706, 0.6983, 0.8784], ["O", 0.8151, 0.6511, 0.792], ["Sc", 0.8359, 0.4041, 0.5177], ["Sc", 0.1516, 0.1679, 0.9107], ["Si", 0.455, 0.3272, 0.6891], ["Sc", 0.4496, 0.0707, 0.9457], ["O", 0.6092, 0.7852, 0.7702], ["O", 0.2173, 0.0635, 0.6584], ["O", 0.3107, 0.4886, 0.95], ["O", 0.275, 0.7907, 0.4815], ["Sc", 0.5309, 0.8755, 0.6031], ["O", 0.9194, 0.9074, 0.473], ["O", 0.9326, 0.0501, 0.6979], ["Sc", 0.1748, 0.4395, 0.6898], ["Sc", 0.827, 0.6172, 0.5791], ["O", 0.2613, 0.7523, 0.7695], ["O", 0.1722, 0.2681, 0.7133], ["Sc", 0.7794, 0.3932, 0.6762], ["Si", 0.8285, 0.8606, 0.5103], ["O", 0.2922, 0.2343, 0.4859], ["O", 0.7651, 0.1744, 0.8917], ["O", 0.4192, 0.3901, 0.4485], ["Sc", 0.3456, 0.2095, 0.8412], ["O", 0.4728, 0.529, 0.6117], ["O", 0.9899, 0.2398, 0.6466], ["O", 0.126, 0.6217, 0.4548], ["O", 0.0317, 0.5167, 0.8694], ["O", 0.7714, 0.5377, 0.948], ["Sc", 0.3121, 0.1294, 0.6067], ["Sc", 0.3787, 0.8835, 0.5219], ["O", 0.2597, 0.3062, 0.8935], ["O", 0.1801, 0.4189, 0.6269], ["O", 0.5885, 0.3792, 0.677], ["O", 0.8533, 0.3424, 0.9774], ["Sc", 0.5473, 0.6007, 0.5554], ["O", 0.3885, 0.9844, 0.5781], ["O", 0.478, 0.7994, 0.6557], ["Sc", 0.7709, 0.1551, 0.5639], ["O", 0.2582, 0.0658, 0.9537], ["O", 0.7874, 0.5272, 0.6322], ["O", 0.7211, 0.2521, 0.6236], ["O", 0.4045, 0.8965, 0.9807], ["O", 0.9603, 0.4997, 0.5653], ["O", 0.2007, 0.0442, 0.7676], ["O", 0.6916, 0.9293, 0.8559], ["Sc", 0.8191, 0.8913, 0.6014], ["O", 0.9241, 0.9773, 0.8864], ["O", 0.081, 0.3281, 0.947], ["Si", 0.5329, 0.4649, 0.8233], ["Sc", 0.6899, 0.6544, 0.6627], ["Sc", 0.7485, 0.8186, 0.8086], ["Sc", 0.543, 0.1164, 0.7561], ["Sc", 0.6367, 0.6, 0.759], ["O", 0.4285, 0.2543, 0.9682], ["O", 0.977, 0.4304, 0.7016], ["O", 0.5877, 0.4233, 0.9239], ["O", 0.964, 0.4806, 0.4796], ["O", 0.5486, 0.7112, 0.9561], ["O", 0.0329, 0.7261, 0.729], ["O", 0.459, 0.0825, 0.8113], ["O", 0.6189, 0.1351, 0.4479], ["Sc", 0.0982, 0.5524, 0.5262], ["Sc", 0.3643, 0.6609, 0.8242], ["O", 0.4304, 0.2317, 0.6494], ["O", 0.6918, 0.7382, 0.6025], ["O", 0.7955, 0.2399, 0.7104], ["O", 0.7152, 0.5299, 0.5418], ["O", 0.1554, 0.3815, 0.5401], ["Sc", 0.3375, 0.9306, 0.7918], ["Sc", 0.2763, 0.1169, 0.7153], ["O", 0.2557, 0.538, 0.853], ["O", 0.9602, 0.1432, 0.945], ["O", 0.5991, 0.1232, 0.9887], ["O", 0.2297, 0.6088, 0.5589], ["Sc", 0.0984, 0.1402, 0.8106], ["Sc", 0.1605, 0.4707, 0.9097], ["Sc", 0.039, 0.3395, 0.5959], ["O", 0.6618, 0.9877, 0.6228], ["O", 0.9974, 0.1951, 0.8667], ["Sc", 0.63, 0.6089, 0.9126], ["O", 0.7939, 0.4096, 0.8655], ["O", 0.9632, 0.875, 0.6414], ["O", 0.2172, 0.0872, 0.8579], ["O", 0.621, 0.2631, 0.5492], ["Sc", 0.4215, 0.3664, 0.9174], ["O", 0.0676, 0.0979, 0.4739], ["O", 0.6008, 0.5975, 0.4495], ["Sc", 0.8179, 0.08, 0.7539], ["Sc", 0.7478, 0.3515, 0.9204], ["Si", 0.9029, 0.118, 0.8963], ["O", 0.7342, 0.7684, 0.4853], ["Sc", 0.9896, 0.2465, 0.7114], ["O", 0.4348, 0.2406, 0.7305], ["Sc", 0.5711, 0.8602, 0.712], ["O", 0.8915, 0.7793, 0.5481], ["O", 0.9374, 0.445, 0.7965], ["O", 0.9178, 0.2587, 0.5466], ["Sc", 0.9193, 0.8603, 0.7045], ["O", 0.4721, 0.3488, 0.8459], ["O", 0.1398, 0.543, 0.7581], ["O", 0.3635, 0.4419, 0.6902], ["O", 0.2002, 0.2882, 0.8086]]}, "definitions": "The barrier for holes is the channel's valence edge less the insulator's, and that for electrons is the insulator's conduction edge less the channel's. By our own rule, the glass's valence edge passes over one filled level for every 20 anions, which in oxides usually puts it 0.2 to 0.7 eV under the highest, and with nitrogen can put it further. Its conduction edge passes over up to as many empty levels that are spread over fewer than ten atoms.", "run_times": ["r²SCAN and HSE06 on the channel's crystal in our DFT code (8 atoms): 120 s on 16 vCPUs (Intel Xeon).", "melt, quench and vibrations of the glass with PET-MAD, 6 runs (107 atoms): 1,843 to 2,151 s each on 4 vCPUs (AMD EPYC).", "r²SCAN relaxation of the glass in our DFT code, 6 runs (107 atoms): 164 to 900 s each on 16 vCPUs (AMD EPYC, Intel Xeon).", "levels of the glass in our DFT code, once with HSE06 and twice with dielectric-dependent PBE0, 6 runs (107 atoms): 231 to 603 s each on 16 vCPUs (AMD EPYC, Intel Xeon).", "melt and quench of the insulator on the channel with PET-MAD, 10 runs (229 atoms): 1,013 to 1,483 s each on 16 vCPUs (AMD EPYC, Intel Xeon).", "r²SCAN relaxation of the stack in our DFT code, 10 runs (229 atoms): 141 to 618 s each on 16 vCPUs (AMD EPYC, Intel Xeon)."]}